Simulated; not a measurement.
{"formula": "Ag4AuZn2", "space_group": "Pbam", "property": "Bader charges", "method": {"name": "r²SCAN, with Bader's analysis of the density", "program": "our DFT code", "known_error": "In our tests on over 100 crystals, our DFT code's and VASP's mean charges of an element differed by 0.01 e in the median, and by about 0.3 e at most, in perchlorates, where our DFT code's match a calculation with all the electrons."}, "notes": ["Sites are numbered by element in the order of the structure's list, and are given only where an element's atoms differ by 0.05 e or more.", "A Bader charge is not an oxidation state: in a salt it's usually smaller, and in an alloy it also counts how the atoms share the space.", "Our own script averages the atoms' charges, and gives any maximum of the density on a bond between two like atoms of a non-metal or metalloid to those atoms.", "Electrons between the atoms, as in an electride, count as an atom's unless the density has a maximum there.", "The values leave out spin–orbit coupling."], "caution": "The crystal's structure or ground state is in some doubt; see the notes after the results.", "structure": {"cell": {"a": 5.36, "b": 10.332, "c": 4.265}, "sites": [["Ag", "4g", 0.0247, 0.3586, 0], ["Ag", "4h", 0.1335, 0.8037, 0.5], ["Au", "2a", 0, 0, 0], ["Zn", "4h", 0.2219, 0.5489, 0.5]], "relaxed_in": "r²SCAN", "starting_structure": "a calculated one from the Alexandria database"}, "values": {"mean_charges_e": {"Ag": -0.03, "Au": -0.57, "Zn": 0.35}, "charges_of_unlike_sites_e": {"Ag1": 0.01, "Ag2": -0.07}, "mean_basin_volumes_Å3": {"Ag": 17.8, "Au": 21.5, "Zn": 12.6}}, "ground_state": {"method": "r²SCAN", "program": "our DFT code", "energy_above_hull_meV_per_atom": 71, "magnetic_order": "none"}, "notes_on_the_results": {"notes": ["The remaining notes are on the crystal's structure and ground state.", "The crystal's relaxation moved far from the starting structure.", "The crystal's relaxation began in space group P2_1/c with 14 atoms in the primitive cell, and ended within 0.03 Å of the higher symmetry of space group Pbam."]}, "run_times": {"this_property": ["Our DFT code, r²SCAN single point with Bader charges (14 atoms, 378 k-points): 21 s on 16 vCPUs (Intel Xeon)."]}}